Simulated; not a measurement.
{"material": "amorphous Si₁₈Se₃₉S₂₈Te₁₅", "family": "infrared chalcogenide glasses", "design": {"base": "Se", "second": "Si", "second_percent": 18, "third": "Te", "third_percent": 15, "fourth": "S", "fourth_percent": 28}, "nominal_atomic_percent": {"S": 28.0, "Se": 39.0, "Si": 18.0, "Te": 15.0}, "method": "A learned potential (a NEP) cooled 6 melts of about 100 atoms (starting temperature 1200 K) at 0.7 K/ps, under 0.3 GPa, and another, PET-MAD, annealed them. r²SCAN+rVV10 then relaxed each glass's atoms and volume at 0 K. The melts were cooled under a load, which was chosen to bring six trial glasses near their measured densities. So fast a quench leaves more disorder than a real glass has, and the composition may really crystallise or unmix. VASP then calculated the cells in r²SCAN+rVV10 at one k-point, without spin. A cell counts as relaxed if no force is over 0.15 eV/Å. A learned potential proposes how the ions follow a strain or a field, and directions in which it slides are pinned. That can leave one cell's modulus a fifth too high. The moduli are Voigt's averages, an upper bound. Neighbours are counted within 0.4 Å of the sum of their covalent radii but not across four-membered rings, and their means are over the atoms. The mean bond length averages each kind of bond's median. The formation energy is from the elements' crystals and molecules, whose runs had their own cutoff and k-meshes, with no correction. The electrons' responses are plain r²SCAN's. The spectrum is of independent electrons on a finer mesh, with the empty bands raised by HSE06's shift. Tauc's line is fitted where α is 100,000 to 400,000 per cm. The index is at 1550 nm, from that spectrum alone. The index leaves out the defects' absorption, below the Tauc gap or under 0.25 eV in r²SCAN. A nearly gapless cell's index can be a fifth from the others'.", "check_against_measurements": {"summary": "Against measurements on chalcogenide films and glasses, this method's mean error, and its root-mean-square error in a change, were: density 3% low and 4% (32 cases, and 1 with no value); Young's modulus 14% low and 20% (32 cases); index 7% high and 11% (18 cases); dielectric constant κ 4% high and 24% (8 cases, and 2 with no value); Tauc gap 22% low and 29% (27 cases). Over amorphous materials of all sorts, they were 1% high and 2% for 50 bond lengths, and 1% high and 13% for 53 coordination numbers. Between like materials the Tauc gap did no better than predicting no change. There were too few cases to judge dielectric constant κ. No formation energy or thermal conductivity was compared.", "properties": {"density": {"bar": "met", "least_change_taken_as_resolved": "10%"}, "Young's modulus": {"bar": "missed, with an error in a change of 20%, against a bar of 13% and 44% for predicting no change", "least_change_taken_as_resolved": "22%"}, "refractive index": {"bar": "missed, with an error in a change of 11%, against a bar of 3.5% and 22% for predicting no change", "least_change_taken_as_resolved": "13%"}, "mean bond length": {"bar": "missed, with an error in a change of 2.7% among films, against a bar of 2% and 22% for predicting no change", "least_change_taken_as_resolved": "4%"}, "mean coordination number": {"bar": "missed, with an error in a change of 13% (15% among films), against a bar of 10% and 69% for predicting no change", "least_change_taken_as_resolved": "17%"}}, "failed": {"Tauc gap, between like materials": "an error in a change of 29%, against a bar of 9% and 24% for predicting no change"}}, "remarks": ["Tauc's line is fitted to the cells' mean r²SCAN spectrum of independent electrons, raised by that much, where α is 100,000 to 400,000 cm⁻¹."], "density_g_per_cm3": {"mean": 3.526, "standard_error": 0.012, "cells": 6}, "youngs_modulus_gpa": {"mean": 13.341, "standard_error": 0.385, "cells": 6}, "refractive_index": {"mean": 2.485, "standard_error": 0.018, "cells": 4}, "tauc_gap_ev": {"mean": 1.251, "standard_error": 0.114, "cells": 4}, "mean_coordination": {"mean": 2.39, "standard_error": 0.011, "cells": 6}, "mean_bond_length_angstrom": {"mean": 2.312, "standard_error": 0.003, "cells": 6}, "formation_energy_ev_per_atom": {"mean": -0.247, "standard_error": 0.003, "cells": 6}, "reuss_lower_bound_on_youngs_modulus_gpa": 11.163, "neighbours": {"S": {"S": {"number": 0.036, "median_distance_angstrom": 2.077}, "Se": {"number": 0.25, "median_distance_angstrom": 2.227}, "Si": {"number": 1.506, "median_distance_angstrom": 2.14}, "Te": {"number": 0.179, "median_distance_angstrom": 2.444}}, "Se": {"S": {"number": 0.179, "median_distance_angstrom": 2.227}, "Se": {"number": 0.479, "median_distance_angstrom": 2.372}, "Si": {"number": 0.765, "median_distance_angstrom": 2.286}, "Te": {"number": 0.577, "median_distance_angstrom": 2.575}}, "Si": {"S": {"number": 2.343, "median_distance_angstrom": 2.14}, "Se": {"number": 1.657, "median_distance_angstrom": 2.286}}, "Te": {"S": {"number": 0.333, "median_distance_angstrom": 2.444}, "Se": {"number": 1.5, "median_distance_angstrom": 2.575}, "Te": {"number": 0.422, "median_distance_angstrom": 2.803}}}, "spectrum": {"note": "Near and below the gap it includes the defect states that so fast a quench leaves.", "photon_energy_ev": [0.3, 0.8, 1.3, 1.8, 2.3, 2.8, 3.3, 3.8, 4.3], "epsilon_2": [0.0, 2.417, 0.667, 1.373, 2.638, 3.862, 4.682, 5.176, 5.331]}, "notes_on_the_results": {"remarks": ["Cell 1 gave no response to a field. Its gap in r²SCAN is under 0.25 eV, which is too narrow for a finite field.", "Cell 2 gave no response to a field. Its ε∞ was very uneven or far too large, as a level in the gap can make it, and is left out.", "Cell 4 gave no response to a field. Its gap in r²SCAN is under 0.25 eV, which is too narrow for a finite field.", "HSE06's highest filled and lowest empty levels at Γ, which may be a defect's, lie 0.21, 0.56, 1.14, 0.12 eV apart in the cells. It puts the six levels on each side of the gap 0.50 eV further apart, on average, than r²SCAN does.", "The cells' own indices are 2.437, 2.521, 2.500, 2.481, and those cells' mean density is 3.510 g/cm³."]}, "run_times": ["melt and quench on a learned NEP in LAMMPS, and an anneal on PET-MAD-S 1.6, 6 runs (100 atoms): 921 to 1,184 s each on 4 vCPUs (AMD EPYC).", "r²SCAN+rVV10 relaxation in VASP, 6 runs (100 atoms): 690 to 1,596 s each on 16 vCPUs (AMD EPYC, Intel Xeon).", "r²SCAN response to a field in VASP, with no result, 2 runs: 133 to 136 s each on 16 vCPUs (AMD EPYC).", "r²SCAN+rVV10 elastic constants in VASP, 6 runs (100 atoms): 1,099 to 4,825 s each on 16 vCPUs (AMD EPYC, Intel Xeon).", "HSE06 levels in VASP, 4 runs (100 atoms): 205 to 1,073 s each on 16 vCPUs (AMD EPYC, Intel Xeon).", "r²SCAN optical spectrum in VASP, 4 runs (100 atoms): 534 to 983 s each on 16 vCPUs (AMD EPYC).", "r²SCAN response to a field in VASP, 2 runs (100 atoms): 2,849 to 5,214 s each on 16 vCPUs (AMD EPYC).", "r²SCAN+rVV10 force constants in VASP, 2 runs (100 atoms): 930 to 979 s each on 16 vCPUs (AMD EPYC)."]}